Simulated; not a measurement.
{"formula": "Ag3GeF7", "space_group": "Cm", "property": "refractive index and optical absorption", "method": {"name": "r²SCAN by independent particles, moved to HSE06's gap, without excitons, local fields, phonons or spin–orbit coupling", "program": "dft", "known_error": "In our tests on 54 crystals with direct gaps over 1.2 eV, it missed the refractive index measured below the gap by 3% on average, while Abbe numbers were about a quarter too high, and absorption near the edge was often only half the measured."}, "notes": ["The onsets share the error of HSE06's gap. In our tests on 80 compounds of Cu or Ag, HSE06 missed the measured gap by 0.35 eV on average, and was usually too narrow.", "The remaining notes are on the crystal's structure and ground state.", "r²SCAN puts Cu's and Ag's filled d levels too high, so such a compound's gap is typically 1 to 2 eV too narrow, and can close."], "caution": "Some of these results are doubtful; see the notes after them.", "values": {"refractive_index_at_long_wavelengths": 1.67, "electronic_permittivity": 2.78, "refractive_index_at_589_nm": 1.7, "refractive_index_at_589_nm_by_polarisation": {"perpendicular to the bc plane": 1.64, "along b": 1.71, "along c": 1.75}, "birefringence_at_long_wavelengths": 0.09, "birefringence_at_589_nm": 0.111, "abbe_number": 22, "onset_of_direct_absorption_at_1_per_μm_eV": 3.17, "onset_above_band_gap_eV": 0.61, "onset_of_direct_absorption_at_10_per_μm_eV": 4.3, "direct_absorption_at_589_nm_per_μm": 0, "efficiency_of_an_ideal_solar_cell_0.5_μm_thick_by_direct_absorption_percent": 2.6}, "structure": {"cell": {"a": 7.933, "b": 7.545, "c": 5.74, "beta": 116.8}, "sites": [["Ag", "2a", 0, 0, 0], ["Ag", "4b", 0.0199, 0.2334, 0.4023], ["Ge", "2a", 0.5078, 0, 0.9138], ["F", "2a", -0.0115, 0, 0.6073], ["F", "2a", 0.3855, 0, 0.1173], ["F", "2a", 0.6434, 0, 0.7306], ["F", "4b", 0.1632, 0.3291, 0.1262], ["F", "4b", 0.359, 0.1709, 0.7092]], "relaxed_in": "r²SCAN", "starting_structure": "a calculated one from the Alexandria database"}, "ground_state": {"method": "r²SCAN", "program": "dft", "energy_above_hull_meV_per_atom": 26, "magnetic_order": "none"}, "notes_on_the_results": {"notes": ["Every transition is moved up by 1.36 eV, which makes the least direct gap 2.92 eV, as in HSE06. The band gap in HSE06 is 2.56 eV, and without phonons nothing is absorbed between the two.", "The transition across r²SCAN's least direct gap, at Γ, is forbidden or nearly so: its Kane energy 2|p|²/m is under 0.01 eV. No transition at that point up to 3.0 eV higher has a mean Kane energy of 1 eV.", "Some polarisation reaches 1 per μm at 3.07 eV, and at 3.33 eV all of them do, a spread of 0.26 eV. The first polarisation lies along c and the last perpendicular to the bc plane, 88° apart.", "Up to 10 eV, the mean ε₂, smoothed, has peaks of 1.1 at 4.6 eV and 1.3 at 7.5 eV.", "Sunlight (AM1.5G) offers 5.5 mA/cm² above the band gap of 2.56 eV, of which a film 500 nm thick on a mirror, with no reflection at its front, absorbs 1.3 by direct transitions. With only the radiative loss of a perfect absorber with that gap, a film's efficiency would be 2.6%. With so indirect a gap a real film also absorbs with a phonon's help, as silicon does, and could be far more efficient.", "Spin–orbit coupling, which is left out, narrows the band gap by 0.05 eV, and may move the onsets by as much.", "The remaining notes are on the crystal's structure and ground state.", "The crystal's relaxation moved far from the starting structure."]}, "run_times": {"this_property": ["HSE06 single point with band energies (11 atoms, 100 k-points, bands at 5 k-points): 46 s on 16 vCPUs (AMD EPYC).", "r²SCAN single point with independent-particle optics, 2 runs (11 atoms, 100 k-points): 20 s (1 k-point for the optics, 17 empty bands) and 3.3 min (34 empty bands) on 4 vCPUs (AMD EPYC).", "Together these used 27 vCPU-minutes."]}}